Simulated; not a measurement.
{"formula": "SrPrIO6", "space_group": "P-31c", "property": "refractive index and optical absorption", "method": {"name": "r²SCAN by independent particles, moved to HSE06's gap, without excitons, local fields, phonons or spin–orbit coupling", "program": "our DFT code", "known_error": "We have no test with 4f electrons held in the core, and in our tests on 54 other crystals with direct gaps over 1.2 eV, it missed the refractive index measured below the gap by 3% on average."}, "notes": ["If p, d or f levels of I form a band edge, spin–orbit coupling mixes them, which can brighten a weak or forbidden transition, though not one that parity forbids, and can shrink the spread between polarisations. The 4f electrons of Pr are held in the core, so every transition from or to them is missing, and the real crystal can absorb light below these onsets.", "The remaining notes are on the crystal's structure and ground state.", "Pr is calculated as trivalent, with its 4f electrons held in the core, so their moment and levels are left out. Its PAW file is pslibrary's, regenerated with an added f projector that was set by agreement with VASP.", "Pr's filled 4f level can really lie above the anions' bands, and narrow the gap greatly.", "The gap in r²SCAN is usually too narrow, unless a real 4f level lies inside it.", "The ground state's values with spin–orbit coupling are our DFT code's without it, plus the changes that VASP finds in r²SCAN, since our DFT code can't add it with our PAW files that hold 4f electrons in the core."], "values": {"refractive_index_at_long_wavelengths": 1.81, "electronic_permittivity": 3.26, "refractive_index_at_589_nm": 1.83, "refractive_index_at_589_nm_by_polarisation": {"across c": 1.86, "along c": 1.77}, "birefringence_at_long_wavelengths": 0.09, "birefringence_at_589_nm": 0.095, "abbe_number": 43, "onset_of_direct_absorption_at_1_per_μm_eV": 4.95, "onset_above_band_gap_eV": 0.48, "onset_of_direct_absorption_at_10_per_μm_eV": 5.36, "direct_absorption_at_589_nm_per_μm": 0, "efficiency_of_an_ideal_solar_cell_0.5_μm_thick_by_direct_absorption_percent": 0.0}, "structure": {"cell": {"a": 5.844, "c": 9.6}, "sites": [["Sr", "2b", 0, 0, 0], ["Pr", "2c", "1/3", "2/3", 0.25], ["I", "2d", "2/3", "1/3", 0.25], ["O", "12i", 0.0656, 0.4018, 0.639]], "relaxed_in": "r²SCAN", "starting_structure": "a calculated one from the Alexandria database"}, "ground_state": {"method": "r²SCAN", "program": "our DFT code", "energy_above_hull_meV_per_atom": 76, "magnetic_order_without_4f_moments": "none"}, "notes_on_the_results": {"notes": ["Every transition is moved up by 1.14 eV, which makes the least direct gap 4.47 eV, as in HSE06. That is also its band gap.", "The transition across r²SCAN's least direct gap, at Γ, is weak: its Kane energy 2|p|²/m is 0.08 eV, as a mean over polarisations (0.00 across c and 0.23 along c). The first transition at that point whose mean Kane energy is 1 eV or more lies 0.79 eV higher.", "Direct absorption that is under 1 per μm, but can still matter in a thick piece, begins at the least direct gap of 4.47 eV.", "Some polarisation reaches 1 per μm at 4.87 eV, and at 4.96 eV all of them do, a spread of 0.09 eV. By axis, it is first reached at 4.96 eV across c and 4.87 eV along c.", "Up to 11 eV, the mean ε₂, smoothed by 0.1 eV, has peaks of 1.6 at 6.0 eV and 9.0 at 10.6 eV.", "The onsets share the error of HSE06's gap. In our tests on crystals other than halides to which it gave 4 to 6 eV, HSE06 missed 14 measured band gaps by 0.4 eV on average, nearly always too narrow, and 28 edges of absorption by as much, either way."]}, "run_times": {"this_property": ["Our DFT code, HSE06 single point with band energies (18 atoms, 32 k-points, bands at 2 k-points): 44 s on 16 vCPUs (Intel Xeon).", "Our DFT code, r²SCAN single point with independent-particle optics (18 atoms, 75 k-points, 153 bands, k·p interpolation between the k-points): 71 s on 4 vCPUs (Intel Xeon).", "Our DFT code, r²SCAN single point with independent-particle optics (18 atoms, 75 k-points, 1 k-point for the optics, 50 empty bands): 20 s on 4 vCPUs (Intel Xeon).", "Together these used 18 vCPU-minutes."]}}